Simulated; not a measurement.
{"formula": "ZrRh4Zn3", "space_group": "R-3m", "property": "Bader charges", "method": {"name": "r²SCAN, with Bader's analysis of the density", "program": "our DFT code", "known_error": "In our tests on over 100 crystals, our DFT code's and VASP's mean charges of an element differed by 0.01 e in the median, and by about 0.3 e at most, in perchlorates, where our DFT code's match a calculation with all the electrons."}, "notes": ["Sites are numbered by element in the order of the structure's list, and are given only where an element's atoms differ by 0.05 e or more.", "A Bader charge is not an oxidation state: in a salt it's usually smaller, and in an alloy it also counts how the atoms share the space.", "Our own script averages the atoms' charges, and gives any maximum of the density on a bond between two like atoms of a non-metal or metalloid to those atoms.", "Electrons between the atoms, as in an electride, count as an atom's unless the density has a maximum there."], "structure": {"cell": {"a": 4.337, "c": 21.101}, "sites": [["Zr", "3a", 0, 0, 0], ["Rh", "6c", 0, 0, 0.1271], ["Rh", "6c", 0, 0, 0.3783], ["Zn", "3b", 0, 0, 0.5], ["Zn", "6c", 0, 0, 0.2492]], "relaxed_in": "r²SCAN", "starting_structure": "a calculated one from the Alexandria database"}, "values": {"mean_charges_e": {"Zr": 1.72, "Rh": -0.71, "Zn": 0.38}, "charges_of_unlike_sites_e": {"Rh1": -0.6, "Rh2": -0.83, "Zn1": 0.43, "Zn2": 0.35}, "mean_basin_volumes_Å3": {"Zr": 11.7, "Rh": 17.3, "Zn": 11.2}}, "ground_state": {"method": "r²SCAN", "program": "our DFT code", "energy_above_hull_meV_per_atom": 20, "magnetic_order": "none"}, "repeats": [{"of": "Bader's analysis", "report": ["The program critic2 divided VASP's r²SCAN density of our DFT code's structure among the atoms by Bader's method.", "Bader charges, in e, as each element's mean: Zr +1.71, Rh −0.71 and Zn +0.38.", "Where an element's atoms differ, their charges by site are: Rh1 −0.60, Rh2 −0.82, Zn1 +0.44 and Zn2 +0.35."]}], "notes_on_the_results": {"notes": ["The remaining notes are on the crystal's structure and ground state.", "The crystal lies 20 meV per atom above another structure of this formula, one from OQMD in space group P4/mmm."]}, "run_times": {"this_property": ["Our DFT code, r²SCAN single point with Bader charges (8 atoms, 864 k-points): 21 s on 4 vCPUs (AMD EPYC)."]}}